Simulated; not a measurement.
{"formula": "Ba(O2)F3", "space_group": "P-1", "property": "effective masses", "method": {"name": "r²SCAN+rVV10 without spin–orbit coupling or phonons, as the bare bands' conductivity masses, averaged over each edge's carriers at 300 K", "program": "The DFT code and BoltzTraP2 26.3.1"}, "notes": ["A carrier's mass is the harmonic mean over directions.", "The distance to the next band is the least at one k-point, among the states within 0.1 eV of the edge.", "The moments are held in their order, which a real crystal may have lost at 300 K. Another order, even of nearly the same energy, can halve or double a heavy mass.", "Values are capped at 50 mₑ. A heavier mass is only rough, and the interpolation's noise can make it far too light.", "The remaining notes are on the crystal's structure and ground state.", "Where the moments lie on non-metals, the gap in r²SCAN+rVV10 can be far narrower than a hybrid functional's.", "r²SCAN+rVV10 can choose the wrong magnetic order, or give one to a crystal that really has none."], "caution": "Some of these results are doubtful; see the notes after them.", "structure": {"cell": {"a": 4.084, "b": 6.411, "c": 7.7, "alpha": 89.3, "beta": 97.71, "gamma": 90.39}, "sites": [["Ba", "2i", 0.2233, 0.2492, 0.3898], ["O", "2i", 0.1256, 0.2523, 0.9365], ["O", "2i", 0.287, 0.302, 0.8294], ["F", "2i", 0.2298, 0.6477, 0.4196], ["F", "2i", 0.2982, 0.0037, 0.6754], ["F", "2i", 0.3312, 0.5888, 0.828]], "relaxed_in": "r²SCAN+rVV10", "starting_structure": "a calculated one from the Alexandria database"}, "values": {"electron_mass_mₑ": "over 50", "electron_masses_by_direction_mₑ": {"at 4° from the normal to the ac plane": 20, "at 13° from [10−1]": "over 50", "at 21° from [101]": "over 50"}, "electron_mass_within_layers_mₑ": 37, "electron_density_of_states_mass_mₑ": 24, "effective_density_of_conduction_states_at_300_K_per_cm3": 3e+21, "distance_to_the_next_conduction_band_of_its_spin_eV": 0.01, "hole_mass_mₑ": 8.7, "hole_masses_by_direction_mₑ": {"along [110]": 4.4, "at 25° from [1−10]": 8.4, "normal to the ab plane": "over 50"}, "hole_mass_within_layers_mₑ": 5.8, "hole_density_of_states_mass_mₑ": 16, "effective_density_of_valence_states_at_300_K_per_cm3": 1.6e+21, "distance_to_the_next_valence_band_of_its_spin_eV": 0.0}, "ground_state": {"method": "r²SCAN+rVV10", "program": "dft", "energy_above_hull_meV_per_atom": 60, "magnetic_order": "antiferromagnetic"}, "notes_on_the_results": {"notes": ["Electrons: 19.9 mₑ at 4° from the normal to the ac plane, 170 at 13° from [10−1] and 1000 at 21° from [101], with a harmonic mean of 53. Within the layers the mass runs from 20.0 mₑ at 2° from the normal to the ac plane to 280 at 2° from a, with a harmonic mean of 37.3, or 28.6 with the heavier counted as 50. Their density-of-states mass, with all bands and valleys, is 24.3 mₑ. At the edge's own wavevector, the next band of its spin lies 0.04 eV higher. Among the states within 0.1 eV of the edge, that vertical distance falls to about 0.01 eV.", "Holes: 4.43 mₑ along [110], 8.44 at 25° from [1−10] and over 690 normal to the ab plane, with a harmonic mean of 8.68. Within the layers the mass runs from 4.43 mₑ along [110] to 8.44 at 25° from [1−10], with a harmonic mean of 5.81. Their density-of-states mass, with all bands and valleys, is 16.3 mₑ. At the edge's own wavevector, the next band of its spin lies 0.04 eV lower. Among the states within 0.1 eV of the edge, that vertical distance falls to zero.", "The gap of these bands, 1.36 eV, is well under HSE06's, 2.68, so their edges may be other states than the real ones, or have other shapes.", "The magnetic cell is twice as large as the crystal's primitive cell. That folds the bands, so the next band can be the same one, brought from another wavevector.", "The interpolation failed our checks on a uniform k-mesh of 144 points, so these masses are from one of 360, with any finer points near the band edges."], "on_the_method": {"known_error": "We have no test on magnets or on bands as narrow as its electrons' and holes', whose masses depend strongly on the functional, and whose real carriers often hop as small polarons."}}, "run_times": {"this_property": ["r²SCAN+rVV10 single point with band energies, 15 runs (24 atoms, 96 k-points, spin-polarised): from 24 s (bands at 2 k-points) to 76 s (bands at 320 k-points) on 16 vCPUs (AMD EPYC), summing to 13 min.", "BoltzTraP2, band interpolation and Boltzmann transport (24 atoms, 28 bands, 612 irreducible k-points): 13 s on 4 vCPUs (AMD EPYC).", "BoltzTraP2, band interpolation and Boltzmann transport (24 atoms, 28 bands, 1,739 irreducible k-points): 2.8 min on 32 vCPUs (Intel Xeon).", "Together these used 5.1 vCPU-hours."]}}